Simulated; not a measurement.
{"formula": "C8H4MnO4", "space_group": "P2/c", "property": "magnetocrystalline anisotropy and orbital moments", "method": {"name": "r²SCAN with spin–orbit coupling, in the projected form, by second variation", "program": "dft", "known_error": "On insulators with first-row d³ or high-spin d⁵ ions in our tests, it missed the measured anisotropy by up to 0.35 meV per magnetic atom. On eight of those in the DFT code, second variation missed by up to 0.13 meV, which was half of that crystal's measured value, and gave the wrong sign for one with a tiny anisotropy. r²SCAN has no unique form for spins that can tilt. On 60 random magnets with small cells, in the DFT code but with older PAW data and coarser k-meshes, the spin–orbit part in its multicollinear form, which we trust less, differed from the projected form's by a median of 21%, and had the other sign for 6. In the projected form, second variation came within 10% of self-consistent runs for 56 of the 58 of those that had both."}, "notes": ["The anisotropy is for 0 K, and includes the dipolar energy.", "The remaining notes are on the crystal's structure and ground state.", "Without a U, the gap in r²SCAN+rVV10 of a compound with moments on an open d shell can be several times too narrow.", "r²SCAN+rVV10 can choose the wrong magnetic order, or give one to a crystal that really has none."], "caution": "Some of these results are doubtful; see the notes after them.", "values": {"anisotropy_constant_MJ_per_m3": 0.071, "anisotropy_energy_meV_per_magnetic_atom": 0.076, "easy_axis": "[0.11 0 1]", "hard_axis": "[1 0 0.26]", "direction_is_clear_of_the_known_error": false}, "structure": {"cell": {"a": 4.643, "b": 13.312, "c": 6.166, "beta": 114.97}, "sites": [["Mn", "2e", 0, 0.0548, 0.25], ["H", "4g", 0.2707, 0.492, 0.9076], ["H", "4g", 0.4499, 0.3292, 0.4378], ["C", "4g", 0.1541, 0.4211, 0.8384], ["C", "4g", 0.1568, 0.239, 0.8396], ["C", "4g", 0.3082, 0.3308, 0.9252], ["C", "4g", 0.3441, 0.1477, 0.9603], ["O", "4g", 0.2015, 0.0697, 0.9876], ["O", "4g", 0.3598, 0.1547, 0.4576]], "relaxed_in": "r²SCAN+rVV10", "starting_structure": "a measured one from the Crystallography Open Database"}, "ground_state": {"method": "r²SCAN+rVV10", "program": "dft", "energy_above_hull_meV_per_atom": 187, "magnetic_order": "antiferromagnetic"}, "notes_on_the_results": {"notes": ["In the calculated order, spins are parallel out to 3.41 Å, and opposed in all of the Mn–Mn pairs at 4.59 Å and in all at 4.64 Å. The real crystal's pattern can be another.", "Spin–orbit coupling is added to the collinear state by second variation. In r²SCAN the spin moments within atomic spheres are Mn ±4.14 μB. Without spin–orbit coupling, and on a rough k-mesh, the gap is about 2.0 eV.", "The easiest direction comes out as [0.11 0 1]. Spins along b cost 0.076 meV per magnetic atom more, and along [1 0 0.26], the hardest, 0.162. The barrier between the first two is K = 0.071 MJ/m³. In our tests on insulators semilocal functionals have missed by as much as this K, so which direction is easiest is in some doubt.", "In meV per magnetic atom, the energy along b less that along [0.11 0 1] is made of +0.024 from spin–orbit coupling in second variation and +0.052 from the dipolar fields between the atoms (without a sample's shape). Half the change in each element's spin–orbit energy is Mn +0.020, H +0.000, C +0.000, O +0.004. That splits what two elements cause together equally between them, and would add up to the first part if second order were exact.", "Orbital moments projected on orthogonalised (Löwdin) atomic orbitals are all under 0.002 μB.", "The dipolar part is summed over the spin density of the run without spin–orbit coupling. It leaves out each atom's field on itself, taking an atom to be all the points that lie nearest to it. With touching spheres as the atoms, it would be +0.051 meV per magnetic atom, in place of +0.052.", "In its projected form, r²SCAN sees the spin density only along the direction that is being tested, so a tilt of the spins away from that direction has no exchange field.", "The finest k-mesh has 144 points, with a smearing of 0.05 eV. The directions are compared by their free energies at that smearing. The PAW data and the cutoff, of 594 eV, are the defaults of the DFT code."]}, "run_times": {"this_property": ["r²SCAN single point (68 atoms, 18 k-points, spin-polarised): 24 s on 8 vCPUs (Intel Xeon).", "NumPy and SciPy, dipolar sum over the spin density: 64 s on 8 vCPUs (Intel Xeon).", "r²SCAN single point with force-theorem magnetic anisotropy, continued from the converged state, 2 runs (68 atoms, 18 k-points, spin-polarised): 89 s and 4.2 min (144-point k-mesh for the non-self-consistent bands) on 8 vCPUs (Intel Xeon).", "Together these used 57 vCPU-minutes."]}}